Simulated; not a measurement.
{"formula": "Ir2S3", "space_group": "Pbcn", "property": "orbital make-up of the electronic states", "method": {"name": "r²SCAN, with Löwdin's projections of the states", "program": "our DFT code", "known_error": "In our tests on 61 crystals, our DFT code and VASP agreed within 0.05 eV on a centre and 1 point on a share nine times in ten, but another choice of orbitals often changes a share by 10 to 60% of itself, and typically moves a centre by 0.1 eV, or by 0.3 for an early metal's d and 0.7 for a metal's p."}, "notes": ["Our DFT code projects the states on free atoms' orbitals, made orthogonal by Löwdin's method, and our own script averages over energy, so counts and shares are approximate.", "A shell's centre is the mean energy of the middle 80% of its filled states, over all its element's atoms, and its marks are the means around their 10% and 90% points. Its count includes its share of the bonds, so a formally empty shell has one too.", "Energies are from the valence-band top, and states are counted down to −12 eV, or −17 for S 3p. A shell may have gaps between its marks, so its centre is a mean and needn't be a level. Weight in a distant band can pull a mark far out, and the centre too.", "The shares of the highest filled and the lowest empty state are means over any states that are degenerate with them. Those within 0.3 eV can differ, since a flatter band nearby can outweigh that state.", "The rest of the states lies in shells that aren't named, such as most elements' outer s, or in no orbital, as between the atoms. Most metals' empty p shells aren't projected on, so their neighbours' counts and shares take in part of that weight.", "These states are calculated without spin–orbit coupling, which would split Ir 5d."], "structure": {"cell": {"a": 8.502, "b": 6.028, "c": 6.167}, "sites": [["Ir", "8d", 0.1078, 0.2493, 0.0298], ["S", "4c", 0, 0.5451, 0.25], ["S", "8d", 0.1502, 0.1093, 0.391]], "relaxed_in": "r²SCAN", "starting_structure": "a calculated one from the Materials Project"}, "values": {"filled_shells": {"Ir 5d": {"electrons_per_atom": 7.6, "centre_eV": -3.17, "lower_mark_eV": -6.6, "upper_mark_eV": -1.0}, "S 3p": {"electrons_per_atom": 4.4, "centre_eV": -4.89, "lower_mark_eV": -7.6, "upper_mark_eV": -1.3}}, "shares_within_0.3_eV_of_the_valence_band_top_percent": {"Ir 5d": 48, "S 3p": 47, "the rest": 5}, "shares_within_0.3_eV_of_the_conduction_band_bottom_percent": {"Ir 5d": 57, "S 3p": 27, "the rest": 16}, "shares_of_the_highest_filled_state_percent": {"S 3p": 56, "Ir 5d": 40, "the rest": 4}, "shares_of_the_lowest_empty_state_percent": {"Ir 5d": 65, "S 3p": 12, "the rest": 23}}, "ground_state": {"method": "r²SCAN", "program": "our DFT code", "energy_above_hull_meV_per_atom": 0, "magnetic_order": "none"}, "notes_on_the_results": {"notes": ["The remaining notes are on the crystal's structure and ground state.", "At its size, the gap in r²SCAN is typically 20 to 40% too narrow, by our tests, and can be under half the real one."]}, "run_times": {"this_property": ["Our DFT code, r²SCAN single point with density of states (20 atoms, 48 k-points, 567-point k-mesh for the density of states): 36 s on 16 vCPUs (Intel Xeon)."]}}